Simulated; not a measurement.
{"formula": "Sc5Pb3", "space_group": "P6_3/mcm", "property": "relaxed structure and ground state", "method": {"name": "vdW-DF2", "program": "VASP 6.6.1", "in_general": "The crystal is relaxed with density functional theory in VASP, a plane-wave PAW code, using vdW-DF2, a nonlocal van der Waals functional, with spin. DFT starts from a learned potential's guess (PET-MAD or PET-OMat) where that lies near the starting structure, and from the starting structure too where the guess goes far. A few collinear magnetic orders are tried wherever a moment survives, and the relaxation keeps the starting symmetry unless such an order lowers it. All this is at 0 K, for perfectly ordered crystals, without zero-point energy, spin–orbit coupling or a Hubbard U. VASP gives the energies, forces and stresses, and our own optimiser moves the atoms and the cell, with the stress corrected for the finite cutoff."}, "values": {"volume_Å3_per_atom": 26.02, "density_g_per_cm3": 6.75, "formation_energy_eV_per_atom": -0.329, "band_gap_eV": 0.0, "magnetic_order": "none"}, "structure": {"cell": {"a": 8.721, "c": 6.321}, "sites": [["Sc", "4d", "1/3", "2/3", 0], ["Sc", "6g", 0.2312, 0, 0.25], ["Pb", "6g", 0.6077, 0, 0.25]], "relaxed_in": "vdW-DF2", "starting_structure": "a measured one from the Crystallography Open Database", "before_relaxation": {"space_group": "P6_3/mcm", "cell": {"a": 8.467, "c": 6.158}, "sites": [["Sc", "4d", "1/3", "2/3", 0], ["Sc", "6g", 0.24, 0, 0.25], ["Pb", "6g", 0.606, 0, 0.25]]}}, "measured": ["Measured at an unlisted temperature: a = 8.467 Å and c = 6.158 Å (Jeitschko and Parthé, Acta Crystallographica 19, 275, 1965; COD 2310215). The relaxed volume is 8.9% larger. In the measured cell, the relaxed fractional coordinates put every atom within 0.08 Å of its measured place."], "notes_on_the_results": {"notes": ["Relaxed Sc₅Pb₃: space group P6_3/mcm, 16 atoms in the primitive cell, 26.02 Å³ per atom, 6.75 g/cm³", "Neighbours: Sc1 has 6 Pb at 3.12 Å and 8 Sc (2 at 3.16 and 6 at 3.79 Å). Sc2 has 5 Pb (2 at 2.98, 1 at 3.28 and 2 at 3.46 Å) and 10 Sc (2 at 3.49, 4 at 3.75 and 4 at 3.79 Å). Pb has 9 Sc at 2.98 to 3.46 Å and 2 Pb at 3.68 Å.", "Formation energy: −0.329 eV per atom, from hcp Sc (space group P6_3/mmc) and fcc Pb (space group Fm-3m).", "Magnetism: no moments. No lower state came from starting with parallel or opposed spins.", "Band gap (vdW-DF2): none, so it is a metal. The density of states at the Fermi level, averaged over about 0.1 eV, is 0.77 per eV per atom."]}, "run_times": {"this_calculation": ["The learned potential PET-MAD, first guess at the structure, which DFT may not use (16 atoms): 13 s on 4 vCPUs (AMD EPYC).", "VASP, vdW-DF2 single point, 10 runs (16 atoms): from 2.3 min (80 k-points, light settings) to 8.7 min (80 k-points, spin-polarised, light settings) on 32 vCPUs, summing to 39 min.", "The learned potential PET-OMat, finite-difference Hessian to precondition DFT's relaxation (16 atoms): 12 s on 4 vCPUs (AMD EPYC).", "VASP, vdW-DF2 relaxation (16 atoms, 80 k-points, 4 steps): 7.4 min on 32 vCPUs (Intel Xeon).", "VASP, vdW-DF2 single point with band energies (16 atoms, 175 k-points, bands at 47 k-points): 8.1 min on 32 vCPUs (AMD EPYC).", "Together these used 29 vCPU-hours."]}}